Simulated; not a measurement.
{"formula": "CaRhAsO6", "space_group": "P-31c", "property": "orbital make-up of the electronic states", "method": {"name": "r²SCAN, with Löwdin's projections of the states", "program": "our DFT code", "known_error": "In our tests on 61 crystals, our DFT code and VASP agreed within 0.05 eV on a centre and 1 point on a share nine times in ten, but another choice of orbitals often changes a share by 10 to 60% of itself, and typically moves a centre by 0.1 eV, or by 0.3 for an early metal's d and 0.7 for a metal's p."}, "notes": ["Our DFT code projects the states on free atoms' orbitals, made orthogonal by Löwdin's method, and our own script averages over energy, so counts and shares are approximate.", "A shell's centre is the mean energy of the middle 80% of its filled states, over all its element's atoms, and its marks are the means around their 10% and 90% points. Its count includes its share of the bonds, so a formally empty shell has one too.", "What a shell has below the lowest energy that is counted, as in the 2s bands of N, O and F, is left out, so its count can be short.", "Energies are from the Fermi level, and states are counted down to −12 eV, or −17 for As 4s. A shell may have gaps between its marks, so its centre is a mean and needn't be a level. Weight in a distant band can pull a mark far out, and the centre too.", "Densities of states are of both spins, and are converged to about 5%, except beside narrow peaks and in dips. Those at the Fermi level are averaged over about 0.1 eV, so beside a steep edge they take in its tail.", "The rest of the states lies in shells that aren't named, such as most elements' outer s, or in no orbital, as between the atoms. Most metals' empty p shells aren't projected on, so their neighbours' counts and shares take in part of that weight.", "The empty d shell of Ca is projected on for the shares, and not for the counts.", "The d shell of Ca is wide enough to take in part of the neighbours' states, so its weight at the Fermi level can be too high.", "The remaining notes are on the crystal's structure and ground state.", "Without a U, r²SCAN can turn an insulating oxide or halide with moments into a metal.", "r²SCAN can give a metal moments that are too large, or that the real one lacks, and can choose the wrong order."], "caution": "Some of these results are doubtful; see the notes after them.", "values": {"filled_shells": {"Rh 4d": {"electrons_per_atom": 6.7, "centre_eV": -4.19, "lower_mark_eV": -7.0, "upper_mark_eV": -0.7}, "As 4s": {"electrons_per_atom": 0.7, "centre_eV": -9.83, "lower_mark_eV": -10.1, "upper_mark_eV": -6.3}, "As 4p": {"electrons_per_atom": 1.1, "centre_eV": -6.21, "lower_mark_eV": -7.3, "upper_mark_eV": -3.4}, "O 2p": {"electrons_per_atom": 4.9, "centre_eV": -3.56, "lower_mark_eV": -6.8, "upper_mark_eV": -1.4}}, "states_at_the_fermi_level_per_eV_per_atom": 0.16, "mean_states_per_eV_per_atom_in_ranges_from_the_fermi_level": {"−1.5 to 0 eV": 0.36, "−0.3 to 0 eV": 0.11, "0 to 0.3 eV": 0.49, "0 to 1.5 eV": 0.15}, "shares_at_the_fermi_level_percent": {"O 2p": 48, "Rh 4d": 47, "Ca 3d": 1, "As 4s": 1, "As 4p": 1, "the rest": 2}, "states_at_the_fermi_level_per_eV_per_atom_of_its_element": {"Ca 3d": 0.013, "Rh 4d": 0.67, "As 4s": 0.008, "As 4p": 0.007, "O 2p": 0.11}}, "structure": {"cell": {"a": 5.003, "c": 10.056}, "sites": [["Ca", "2b", 0, 0, 0], ["Rh", "2c", "1/3", "2/3", 0.25], ["As", "2d", "2/3", "1/3", 0.25], ["O", "12i", 0.0171, 0.3784, 0.6472]], "relaxed_in": "r²SCAN", "starting_structure": "a calculated one from the Alexandria database"}, "ground_state": {"method": "r²SCAN", "program": "our DFT code", "energy_above_hull_meV_per_atom": 92, "magnetic_order": "ferromagnetic", "kind_of_order_is_decided_in_this_method": false}, "notes_on_the_results": {"notes": ["Averaged over about 0.1 eV, the curve that gives the ranges' means has 0.410 at its own Fermi level, so the figures at the Fermi level depend much on how the states are smeared and sampled.", "Within 1.5 eV of the Fermi level the density of states, per eV and atom and averaged over about 0.1 eV, is highest (0.85) at −1.35 eV. Within 1.5 eV of the Fermi level it is lowest (0.000) at the upper end of that range.", "The remaining notes are on the crystal's structure and ground state.", "The magnetic order is undecided, since the lowest states are too close to rank with confidence.", "The Rh ions lie on a symmetry axis and, by a rough count from the net moment, may have their d level partly filled. Uniform strains that split it led to no clearly lower state, but no run started from a Jahn–Teller distortion that alternates from ion to ion. So r²SCAN could have missed a gap that needs such a distortion, or an order of the orbitals or charges.", "The ground state leaves out spin–orbit coupling, which is strong on Rh, and can change or remove the moments, and with them the order and any gap."]}, "run_times": {"this_property": ["Our DFT code, r²SCAN single point with density of states, 2 runs (18 atoms, 256 k-points, 1,575-point k-mesh for the density of states, spin-polarised): 42 to 56 s each on 16 vCPUs (AMD EPYC).", "Of these, the runs added for the analysis of the shells (methods run: r²SCAN) used 11 vCPU-minutes.", "Of these, the runs added for the analysis of the Fermi level (methods run: r²SCAN) used 15 vCPU-minutes.", "A calculation may also rest on runs that weren't added for it."]}}